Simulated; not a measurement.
{"formula": "Co2FeSi", "space_group": "P4/mmm", "property": "Bader charges", "method": {"name": "r²SCAN, with Bader's analysis of the density", "program": "our DFT code", "known_error": "In our tests on over 100 crystals, our DFT code's and VASP's mean charges of an element differed by 0.01 e in the median, and by about 0.3 e at most, in perchlorates, where our DFT code's match a calculation with all the electrons."}, "notes": ["A Bader charge is not an oxidation state: in a salt it's usually smaller, and in an alloy it also counts how the atoms share the space.", "Our own script averages the atoms' charges, and gives any maximum of the density on a bond between two like atoms of a non-metal or metalloid to those atoms.", "Electrons between the atoms, as in an electride, count as an atom's unless the density has a maximum there.", "The remaining notes are on the crystal's structure and ground state.", "r²SCAN puts the magnetic metals Cr, Fe and Co too low in energy beside many of their compounds, so one that has been made can seem unstable, most of all where that element is among its competing phases.", "r²SCAN can give a metal moments that are too large, or that the real one lacks, and can choose the wrong order."], "values": {"mean_charges_e": {"Co": -0.29, "Fe": 0.43, "Si": 0.15}, "mean_basin_volumes_Å3": {"Co": 11.2, "Fe": 9.9, "Si": 11.7}}, "structure": {"cell": {"a": 3.944, "c": 2.829}, "sites": [["Co", "2e", 0, 0.5, 0.5], ["Fe", "1a", 0, 0, 0], ["Si", "1c", 0.5, 0.5, 0]], "relaxed_in": "r²SCAN", "starting_structure": "a calculated one from the Alexandria database"}, "ground_state": {"method": "r²SCAN", "program": "our DFT code", "energy_above_hull_meV_per_atom": 50, "magnetic_order": "ferromagnetic"}, "notes_on_the_results": {"notes": ["The remaining notes are on the crystal's structure and ground state.", "The crystal lies 50 meV per atom above another structure of this formula, one from the Materials Project in space group Fm-3m."]}, "run_times": {"this_property": ["Our DFT code, r²SCAN single point with Bader charges (4 atoms, 4,608 k-points, spin-polarised): 64 s on 4 vCPUs (AMD EPYC)."]}}